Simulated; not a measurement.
{"formula": "CuGe2P3", "space_group": "Imm2", "property": "phonon spectrum", "method": {"name": "harmonic phonons by finite displacements in r²SCAN", "program": "The DFT code for the forces and phonopy 4.13 for the dynamical matrices, with our own scripts for the force constants, their interpolation and the sums", "known_error": "In our tests on crystals that r²SCAN makes metals without moments, the entropy at 298 K was typically 2% from the measured one and at worst 13% too low (13 crystals), the highest optical frequency at Γ, without any longitudinal shift, typically 4% and at worst 14% (14), and the zone's boundary wasn't tested. Those tests had phonopy's usual interpolation, and not this one, which hasn't been tested against measurement. It's least sure for the softest sound waves, which it can make too stiff or too soft, and so for the displacements, above all in layers, chains or molecules."}, "notes": ["The force constants are from frozen waves at 5 distinct wavevectors, on a superlattice that is at least 7 Å across.", "The electrons are smeared by 0.15 eV, which weakens any anomaly that comes from the Fermi surface.", "On a superlattice under 10 Å across the displacements may be off by 5% or more, since it has few of the long waves on which they rest.", "The sums over the modes are given whether or not the crystal survives to each temperature, and leave out anharmonicity, thermal expansion and the electrons' part.", "The k-points can move a metal's low modes far: in our tests a denser mesh raised one by half in one metal, and made a large imaginary one real in another.", "An instability that the Fermi surface causes between the calculated wavevectors could be missed, as could a weak one to a uniform strain.", "The Debye temperature is that of a Debye spectrum with the same mean frequency, and can lie far from the usual one, which rests on the sound waves.", "Wavevectors q are in the reciprocal axes of the conventional cell. After ≡ comes the shortest equivalent one."], "caution": "Some of these results are doubtful; see the notes after them.", "structure": {"cell": {"a": 3.784, "b": 11.306, "c": 5.366}, "sites": [["Cu", "2a", 0, 0, 0], ["Ge", "4d", 0, 0.3371, 0.0149], ["P", "2b", 0, 0.5, 0.2722], ["P", "4d", 0, 0.1613, 0.2476]], "relaxed_in": "r²SCAN", "starting_structure": "a calculated one from the Alexandria database"}, "values": {"has_imaginary_modes": false, "highest_frequency_cm-1": 404, "optical_frequencies_at_gamma_cm-1": [90, 114, 149, 153, 201, 204, 324, 331, 338, 342, 347, 357, 366, 388, 404], "frequencies_at_zone_boundary_cm-1": {"q = (0, 0, 1) ≡ (0, 1, 0)": [73, 74, 103, 105, 107, 114, 149, 155, 222, 319, 331, 337, 352, 365, 373, 375, 382, 402], "q = (0, 1/2, 1/2)": [78, 87, 89, 89, 105, 112, 161, 174, 214, 328, 329, 344, 347, 362, 370, 377, 387, 396], "q = (1/2, 0, 1/2)": [82, 86, 119, 127, 142, 150, 203, 204, 219, 323, 327, 336, 339, 358, 366, 373, 386, 389], "q = (1/2, 1/2, 0)": [108, 113, 116, 123, 128, 133, 191, 196, 227, 327, 333, 335, 347, 355, 362, 374, 383, 389]}, "dispersion_cm-1": {"(ζ, 0, 0)": {"ζ = 0": [0, 0, 0, 90, 114, 149, 153, 201, 204, 324, 331, 338, 342, 347, 357, 366, 388, 404], "ζ = 1/4*": [64, 71, 114, 123, 133, 147, 149, 204, 210, 325, 332, 340, 346, 349, 354, 374, 385, 393], "ζ = 1/2*": [102, 111, 118, 123, 124, 137, 187, 210, 221, 331, 333, 335, 348, 352, 355, 377, 381, 391], "ζ = 3/4*": [97, 98, 105, 107, 114, 148, 173, 188, 210, 324, 327, 344, 353, 354, 370, 372, 386, 388], "ζ = 1": [73, 74, 103, 105, 107, 114, 149, 155, 222, 319, 331, 337, 352, 365, 373, 375, 382, 402]}, "(0, ζ, 0)": {"ζ = 0": [0, 0, 0, 90, 114, 149, 153, 201, 204, 324, 331, 338, 342, 347, 357, 366, 388, 404], "ζ = 1/4*": [23, 31, 45, 89, 113, 144, 149, 197, 209, 323, 331, 337, 344, 348, 360, 368, 388, 404], "ζ = 1/2*": [44, 59, 86, 87, 110, 132, 138, 188, 215, 321, 331, 337, 349, 351, 366, 371, 386, 403], "ζ = 3/4*": [61, 82, 84, 107, 118, 120, 127, 173, 220, 320, 331, 337, 351, 359, 371, 375, 383, 403], "ζ = 1": [73, 74, 103, 105, 107, 114, 149, 155, 222, 319, 331, 337, 352, 365, 373, 375, 382, 402]}, "(0, 0, ζ)": {"ζ = 0": [0, 0, 0, 90, 114, 149, 153, 201, 204, 324, 331, 338, 342, 347, 357, 366, 388, 404], "ζ = 1/4*": [50, 61, 85, 87, 106, 134, 134, 201, 207, 329, 330, 339, 348, 348, 358, 372, 391, 399], "ζ = 1/2*": [78, 87, 88, 97, 100, 101, 155, 192, 208, 329, 336, 344, 347, 347, 371, 382, 389, 393], "ζ = 3/4*": [75, 75, 86, 90, 103, 112, 171, 178, 210, 329, 330, 341, 348, 349, 376, 381, 388, 395], "ζ = 1": [73, 74, 103, 105, 107, 114, 149, 155, 222, 319, 331, 337, 352, 365, 373, 375, 382, 402]}}, "density_of_states": {"bin_width_cm-1": 25, "percent_of_modes": [0, 1, 2, 9, 14, 8, 3, 5, 9, 0, 0, 0, 3, 20, 12, 15, 0]}, "mean_frequency_cm-1": 246, "mean_frequency_by_element_cm-1": {"Cu": 160, "Ge": 192, "P": 312}, "debye_temperature_of_the_mean_frequency_K": 473, "widest_gap_cm-1": 92, "branch_groups": [{"branches": 9, "range_cm-1": [0, 227], "kinetic_energy_percent": {"Ge": 52, "Cu": 30, "P": 19}}, {"branches": 9, "range_cm-1": [319, 404], "kinetic_energy_percent": {"P": 81, "Ge": 15}}], "zero_point_energy_meV_per_atom": 45.8, "vibrational_free_energy_meV_per_atom": {"50 K": 46, "100 K": 43, "200 K": 30, "298 K": 8, "600 K": -101, "1000 K": -304}, "vibrational_entropy_J_per_K_mol_atoms": {"50 K": 2.0, "100 K": 7.3, "200 K": 17.7, "298 K": 25.9, "600 K": 42.1, "1000 K": 54.6}, "isochoric_heat_capacity_J_per_K_mol_atoms": {"50 K": 4.6, "100 K": 11.1, "200 K": 18.8, "298 K": 21.8, "600 K": 24.1, "1000 K": 24.6}, "isochoric_specific_heat_at_298_K_J_per_g_K": 0.433, "mean_on_site_force_constant_N_per_m": {"Cu": 119, "Ge": 202, "P": 194}, "rms_displacement_along_one_axis_at_298_K_Å": {"Cu": 0.091, "Ge": 0.079, "P": 0.08}, "rms_displacement_along_one_axis_at_0_K_Å": {"Cu": 0.045, "Ge": 0.04, "P": 0.047}, "rms_displacement_by_axis_at_298_K_Å": {"Cu": {"a": 0.092, "b": 0.088, "c": 0.092}, "Ge": {"a": 0.081, "b": 0.076, "c": 0.08}, "P": {"a": 0.082, "b": 0.078, "c": 0.08}}}, "measured": ["Measured on CuGe2P3 (alloy, F-43m): Debye temperature 429 K (from elastic constants, quoted from the elastic-constant study of Tu Hailing et al.).", "Measured on CuGe2P3 (phase not stated): Debye temperature 429 K (from elastic constants).", "Measured on CuGe2P3 (sphalerite, F-43m): Debye temperature 710 K (calorimetric, high-temperature limit, approximate, from heat capacity at 180-550 K, heat flow calorimetry).", "Measured on CuGe2P3 (phase not stated): heat capacity 130 J/(mol K), or 21.6 J/(K·mol of atoms) (300 K).", "Measured on CuGe2P3 (phase not stated): heat capacity 130 J/(mol K) (300 K)."], "ground_state": {"method": "r²SCAN", "program": "dft", "energy_above_hull_meV_per_atom": 5, "magnetic_order": "none"}, "notes_on_the_results": {"notes": ["For the interpolation, each force constant is shared among its pair's periodic images, with weights that fall as the seventh power of their distance, and the shares are then adjusted to meet Born and Huang's conditions of rotational invariance and zero stress. That leaves the modes at the superlattice's own wavevectors as they were calculated.", "The zone's boundary is listed only where a wave doubles the cell. The softest mode there has 67% of its kinetic energy on Cu and 27% on P, and moves the atoms mostly along a. Cu moves furthest.", "It's calculated as a metal, without LO–TO splitting, so if the real crystal has a gap, the top of each band of modes may be too low.", "The dispersion's lines are in the reciprocal axes of the conventional cell, and run from Γ up to the wave that doubles the primitive cell. A point with * is interpolated, which is least sure for the lowest branches, and can make a real mode imaginary, or an imaginary one real. On a superlattice under 10 Å across, a low mode with * can be off by half or more, as one was in our test of HfVGe.", "The remaining notes are on the crystal's structure and ground state.", "The crystal lies 5 meV per atom above another structure of this formula, one from Alexandria in space group Cc.", "The ground state's bands, in r²SCAN, touch or overlap only slightly, and that functional can close a real gap."]}, "run_times": {"this_property": ["r²SCAN single point, 50 runs: from 17 s (6 atoms, 840 k-points) to 48 s (12 atoms, 420 k-points) on 16 vCPUs, summing to 27 min.", "phonopy, phonon spectrum and thermal properties from given force constants (6 atoms): 2 s on 4 vCPUs (AMD EPYC).", "phonopy, phonon spectrum and thermal properties from given force constants (6 atoms): 2 s on 1 vCPU (Intel Xeon).", "phonopy, phonon density of states from given force constants (6 atoms): 1 s on 1 vCPU (Intel Xeon).", "phonopy, phonon dispersion from given force constants (6 atoms): 1 s on 1 vCPU (Intel Xeon).", "Together these used 7.1 vCPU-hours."]}}